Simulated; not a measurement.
{"formula": "Ba2GeP2", "space_group": "P2_1/c", "property": "relaxed structure and formation energy", "method": {"name": "r²SCAN+rVV10", "program": "dft", "known_error": "On compounds with a large volume per atom in our tests, it missed measured formation enthalpies by 0.06 eV per atom and volumes by 1.7% on average. Its competing phases and elements may have used one too. Put on one zero, their energies agreed within 0.13 meV per atom in nine of ten, but about one magnetic run in fifty ended in another state."}, "notes": ["A learned potential took the relaxation's first steps, and DFT finished it. No distortion of lower symmetry was looked for, except any that an order of spins or orbitals brings, so the crystal may be unstable against one.", "The hull is built from a list of measured and predicted phases of these elements, in the same method. Most of those were relaxed by a learned potential and then loosely by DFT, which in a few left the potential's cell as it was.", "A label such as Ba1 counts that element's sites, in the structure's order.", "The formation energy is relative to bcc Ba, diamond Ge and black P (measured enthalpies usually start from red P or else from white P, which lies higher).", "Our list of phases has no other structure of this formula, so none was compared."], "caution": "Some of these results are doubtful; see the notes after them.", "structure": {"cell": {"a": 8.561, "b": 9.536, "c": 7.493, "beta": 105.97}, "sites": [["Ba", "4e", 0.0077, 0.1427, 0.2611], ["Ba", "4e", 0.4805, 0.6628, 0.0993], ["Ge", "4e", 0.357, 0.0296, 0.9737], ["P", "4e", 0.2369, 0.5988, 0.6582], ["P", "4e", 0.2446, 0.096, 0.6726]], "relaxed_in": "r²SCAN+rVV10", "before_relaxation": {"source": "a calculated one from the Materials Project", "space_group": "P2_1/c", "cell": {"a": 8.656, "b": 9.639, "c": 7.568, "beta": 106.09}, "sites": [["Ba", "4e", 0.008, 0.1407, 0.261], ["Ba", "4e", 0.4786, 0.6639, 0.0996], ["Ge", "4e", 0.358, 0.0296, 0.9741], ["P", "4e", 0.2377, 0.5971, 0.6564], ["P", "4e", 0.2454, 0.0962, 0.6759]]}}, "values": {"formation_energy_eV_per_atom": -1.07, "energy_above_hull_meV_per_atom": 0, "cohesive_energy_eV_per_atom": 4.19, "band_gap_eV": 0.66, "gap_is_direct": false, "least_direct_gap_eV": 0.88, "density_g_per_cm3": 4.62, "volume_Å3_per_atom": 29.41, "magnetic_order": "none", "dimensions_of_bonding": 3, "is_polar": false, "nearest_neighbours_Å": {"Ge–P": 2.29, "Ba–P": 3.2}, "neighbours": {"Ba1": "6 P at 3.22 to 3.39 Å [BaP₆ octahedron, angles 77 to 101°]", "Ba2": "6 P at 3.20 to 3.60 Å, 2 Ge at 3.36 and 3.37 Å and 1 Ba at 3.50 Å [BaP₆ trigonal prism]", "Ge": "2 P at 2.29 Å and 1 Ge at 2.44 Å", "P1": "1 Ge at 2.29 Å and 6 Ba at 3.20 to 3.60 Å", "P2": "1 Ge at 2.29 Å and 6 Ba at 3.22 to 3.57 Å"}, "lowest_mixture_of_other_formulas": [{"formula": "Ba4GeP4", "space_group": "P-43n", "share_of_atoms": 0.9, "formation_energy_eV_per_atom": -1.153, "structure_is_from": "the Materials Project"}, {"formula": "Ge", "share_of_atoms": 0.1}], "energy_above_that_mixture_meV_per_atom": -33}, "notes_on_the_results": {"notes": ["With a gap as narrow as this crystal's, r²SCAN+rVV10 can put the wrong valley lowest, as it does in Ge.", "Through its 6 P, Ba1 shares a face with 1 Ba, edges with 9 Ba, and corners with 9 Ba (Ba–P–Ba 120 to 178°). Through its 6 P, Ba2 shares faces with 2 Ba, edges with 7 Ba, and corners with 9 Ba (Ba–P–Ba 120 to 178°). That count leaves out Ge.", "The relaxed crystal is itself among the listed phases, one from the Materials Project, and the Materials Project or the COD lists a sample in its space group.", "No moments survive from a start with parallel spins.", "The band gap is indirect, from Γ to a point near k = (0.18, 0, −0.37). The least direct gap lies at a point near k = (0.12, 0, −0.29). Here k is in the reciprocal axes of the conventional cell.", "At its size, the gap in r²SCAN+rVV10 is typically 20 to 40% too narrow, by our tests, and can be under half the real one."]}, "run_times": {"relaxation_and_ground_state": ["r²SCAN+rVV10 single point, 2 runs (20 atoms): 12 s (72 k-points) and 13 s (20 k-points, spin-polarised) on 16 vCPUs (AMD EPYC).", "r²SCAN+rVV10 relaxation (20 atoms, 36 k-points, 7 steps): 22 s on 16 vCPUs (AMD EPYC).", "r²SCAN+rVV10 single point with band energies, 4 runs (20 atoms, 40 k-points): from 18 s (bands at 34 k-points) to 28 s (bands at 103 k-points) on 16 vCPUs (AMD EPYC), summing to 88 s.", "Together these used 36 vCPU-minutes."]}}